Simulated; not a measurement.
{"formula": "LiGeF3", "space_group": "R-3", "property": "relaxed structure and formation energy", "method": {"name": "r²SCAN+rVV10", "program": "dft", "known_error": "On layered crystals in our tests, it missed measured formation enthalpies by 0.08 eV per atom and volumes by 1.9% on average; but in 131 F-rich crystals, r²SCAN+rVV10, mostly without a U, made every volume smaller than the measured one, by 6% on average. Its competing phases and elements may have used any of our builds. Put on one zero, their energies agreed within 0.13 meV per atom in nine of ten, but about one magnetic run in fifty ended in another state."}, "notes": ["A learned potential took the relaxation's first steps, and DFT finished it. No distortion of lower symmetry was looked for, except any that an order of spins or orbitals brings, so the crystal may be unstable against one.", "The hull is built from a list of measured and predicted phases of these elements, in the same method. Most of those were relaxed by a learned potential and then loosely by DFT, which in a few left the potential's cell as it was.", "The formation energy is relative to bcc Li, diamond Ge and F₂ molecules.", "Our list of phases has no other structure of this formula, so none was compared.", "The gap of a halide in r²SCAN+rVV10 is typically 25 to 35% too narrow, by our tests."], "structure": {"cell": {"a": 4.804, "c": 20.384}, "sites": [["Li", "6c", 0, 0, 0.167], ["Ge", "6c", 0, 0, 0.3934], ["F", "18f", 0.0014, 0.3213, 0.5557]], "relaxed_in": "r²SCAN+rVV10", "before_relaxation": {"source": "a calculated one from the Alexandria database", "space_group": "R-3", "cell": {"a": 4.979, "c": 21.076}, "sites": [["Li", "6c", 0, 0, 0.1669], ["Ge", "6c", 0, 0, 0.3959], ["F", "18f", 0.001, 0.3207, 0.5553]]}}, "values": {"formation_energy_eV_per_atom": -2.64, "energy_above_hull_meV_per_atom": 66, "cohesive_energy_eV_per_atom": 4.31, "band_gap_eV": 3.73, "gap_is_direct": false, "least_direct_gap_eV": 4.68, "density_g_per_cm3": 3.34, "volume_Å3_per_atom": 13.58, "magnetic_order": "none", "dimensions_of_bonding": 2, "is_polar": false, "nearest_neighbours_Å": {"Ge–F": 1.86, "Li–F": 1.99}, "neighbours": {"Li": "6 F at 1.99 Å [LiF₆ octahedron]", "Ge": "3 F at 1.86 Å [GeF₃ trigonal pyramid]", "F": "1 Ge at 1.86 Å and 2 Li at 1.99 Å"}, "shortest_distances_of_other_pairs_Å": {"Li–Li": 2.77, "Li–Ge": 3.52, "Ge–Ge": 3.7}, "lowest_mixture_of_other_formulas": [{"formula": "Li2GeF6", "space_group": "P4_2/mnm", "share_of_atoms": 0.9, "formation_energy_eV_per_atom": -3.007, "structure_is_from": "the Materials Project"}, {"formula": "Ge", "share_of_atoms": 0.1}], "energy_above_that_mixture_meV_per_atom": 66}, "notes_on_the_results": {"notes": ["Through its 6 F, Li shares edges with 3 Li, and corners with 6 Ge. Through its 3 F, Ge shares corners with 6 Li.", "The strongest bonds, judged by their lengths, form layers, and the shortest contact between those is Ge–Ge at 3.70 Å.", "The relaxed crystal is itself among the listed phases, one from Alexandria.", "No moments survive from a start with parallel spins.", "The band gap is indirect, from Γ to a point near k = (0.33, 0.33, 0.55). The least direct gap lies at a point near k = (0.28, 0.26, 0.68). Here k is in the reciprocal axes of the conventional cell."]}, "run_times": {"relaxation_and_ground_state": ["The learned potential PET-MAD, first guess at the structure, which DFT may not use (10 atoms): 10 s on 4 vCPUs (AMD EPYC).", "r²SCAN+rVV10 single point (10 atoms, 64 k-points, spin-polarised): 8 s on 4 vCPUs (AMD EPYC).", "r²SCAN+rVV10 relaxation, 2 runs (10 atoms): 8 s (81 k-points, 2 steps) and 18 s (64 k-points, 9 steps) on 4 vCPUs.", "r²SCAN+rVV10 relaxation (10 atoms, 320 k-points, 2 steps): 5 s on 16 vCPUs (AMD EPYC).", "r²SCAN+rVV10 single point with band energies, 3 runs (10 atoms, 81 k-points): from 7 s (bands at 19 k-points) to 11 s (bands at 69 k-points) on 4 vCPUs, summing to 27 s.", "Together these used 6.1 vCPU-minutes."]}}